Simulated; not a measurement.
{"formula": "BiInO3", "space_group": "Pnma", "property": "Bader charges", "method": {"name": "r²SCAN, with Bader's analysis of the density", "program": "our DFT code", "known_error": "In our tests on over 100 crystals, our DFT code's and VASP's mean charges of an element differed by 0.01 e in the median, and by about 0.3 e at most, in perchlorates, where our DFT code's match a calculation with all the electrons."}, "notes": ["A Bader charge is not an oxidation state: in a salt it's usually smaller, and in an alloy it also counts how the atoms share the space.", "Our own script averages the atoms' charges, and gives any maximum of the density on a bond between two like atoms of a non-metal or metalloid to those atoms.", "The values leave out spin–orbit coupling.", "The remaining notes are on the crystal's structure and ground state.", "A real form can lie above another if it is made at high pressure or temperature. DFT can also misrank two forms, as r²SCAN puts rutile above anatase, and hcp Co above bcc.", "With spin–orbit coupling a gap in r²SCAN is usually too narrow, so it needn't be nearer the real one than the gap without."], "values": {"mean_charges_e": {"Bi": 1.91, "In": 1.96, "O": -1.29}, "mean_basin_volumes_Å3": {"Bi": 17.5, "In": 11.5, "O": 13.2}}, "structure": {"cell": {"a": 6.039, "b": 8.125, "c": 5.6}, "sites": [["Bi", "4c", 0.0409, 0.25, 0.4882], ["In", "4a", 0, 0, 0], ["O", "4c", 0.4548, 0.25, 0.6327], ["O", "8d", 0.1841, 0.5575, 0.67]], "relaxed_in": "r²SCAN", "starting_structure": "a calculated one from the Materials Project"}, "ground_state": {"method": "r²SCAN", "program": "our DFT code", "energy_above_hull_meV_per_atom": 36, "magnetic_order": "none"}, "notes_on_the_results": {"notes": ["The remaining notes are on the crystal's structure and ground state.", "Another structure of this formula, one from the Materials Project in space group Pna2_1, lies 8 meV per atom below the crystal.", "Without spin–orbit coupling, a wide gap in r²SCAN of an oxide of Bi is typically within about 10% of the measured edge of absorption."]}, "run_times": {"this_property": ["Our DFT code, r²SCAN single point with Bader charges (20 atoms, 144 k-points): 19 s on 4 vCPUs (AMD EPYC)."]}}